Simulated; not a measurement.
{"formula": "CuGaTeS", "space_group": "I2_12_12_1", "property": "electronic permittivity and Born charges", "method": {"name": "HSE06 perturbation theory, with the ions held, on the structure from r²SCAN", "program": "dft", "known_error": "In our tests of HSE06 on 19 crystals without moments, the electronic permittivity was typically 2% from the measured one, and at worst 35% too low."}, "notes": ["Those differ slightly, which adds to the error of any difference between the runs, and can by itself fail a check.", "The indices and the reflectance, at normal incidence, hold well below the gap and above the vibrations, and the polarisability is by Clausius and Mossotti's relation. A single permittivity is a mean over directions, and the single index and the reflectance follow from the mean electronic permittivity. The principal indices are listed lowest first, and the birefringence is their spread.", "Tensors have x along a and y in the plane of a and b, and a Born tensor is that of the atom at its site's listed position, with a row for each direction of the field.", "The structure's stability wasn't tested in HSE06.", "The values leave out spin–orbit coupling.", "The remaining notes are on the crystal's structure and ground state.", "r²SCAN puts Cu's and Ag's filled d levels too high, so such a compound's gap is typically 0.6 to 1.1 eV too narrow, and can close."], "caution": "Some of these results are doubtful; see the notes after them.", "structure": {"cell": {"a": 5.652, "b": 5.713, "c": 11.261}, "sites": [["Cu", "4c", 0, 0.25, 0.0992], ["Ga", "4c", 0, 0.25, 0.6142], ["Te", "4a", 0.2303, 0, 0.25], ["S", "4b", 0.25, 0.5079, 0]], "relaxed_in": "r²SCAN", "starting_structure": "a calculated one from the Open Quantum Materials Database"}, "values": {"electronic_permittivity": 8.11, "refractive_index": 2.85, "principal_refractive_indices": [2.838, 2.846, 2.86], "birefringence": 0.022, "reflectance_below_the_gap": 0.231, "electronic_polarisability_Å3_per_formula_unit": 15.3, "electronic_permittivity_tensor": [[8.18, 0, 0], [0, 8.1, 0], [0, 0, 8.05]], "born_charges_e": [{"site": "Cu", "mean": 0.83, "tensor": [[0.85, 0.1, 0], [-0.02, 0.79, 0], [0, 0, 0.85]]}, {"site": "Ga", "mean": 2.72, "tensor": [[2.67, 0.29, 0], [-0.26, 2.61, 0], [0, 0, 2.88]]}, {"site": "Te", "mean": -1.4, "tensor": [[-1.11, 0, 0], [0, -1.42, -0.7], [0, -0.42, -1.66]]}, {"site": "S", "mean": -2.15, "tensor": [[-2.41, 0, -0.62], [0, -1.98, 0], [-0.76, 0, -2.07]]}]}, "ground_state": {"method": "r²SCAN", "program": "dft", "energy_above_hull_meV_per_atom": 66, "magnetic_order": "none"}, "notes_on_the_results": {"notes": ["The field's first k-mesh was too coarse, so HSE06's response is from a finer one.", "Where the gap without exact exchange is narrow or closed, as it is here, HSE06's electronic permittivity can be far off."]}, "run_times": {"this_property": ["HSE06 single point (8 atoms, 48 k-points): 23 s on 16 vCPUs (Intel Xeon).", "HSE06 DFPT permittivity and Born charges with their ground state (8 atoms, 48 k-points): 17 min on 16 vCPUs (AMD EPYC).", "r²SCAN DFPT permittivity and Born charges with their ground state (8 atoms, 48 k-points): 4.0 min on 4 vCPUs (AMD EPYC).", "r²SCAN DFPT permittivity and Born charges with their ground state (8 atoms, 200 k-points, further k-points of its own for the field's response): 56 s on 16 vCPUs (AMD EPYC).", "HSE06 DFPT permittivity and Born charges with their ground state (8 atoms, 6×6×6 k-mesh, further k-points of its own for the field's response): 5.6 min on 32 vCPUs (AMD EPYC).", "Together these used 8.3 vCPU-hours."]}}